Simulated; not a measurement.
{"formula": "BaAuZn2", "space_group": "R3m", "property": "relaxed structure and formation energy", "method": {"name": "r²SCAN", "program": "our DFT code", "known_error": "On alloys and other crystals with few anions or none in our tests, it missed measured formation enthalpies by 0.05 eV per atom and volumes by 1.5% on average. Its competing phases and elements may have used any of our builds. Put on one zero, their energies agreed within 0.13 meV per atom in nine of ten, but about one magnetic run in fifty ended in another state."}, "notes": ["A learned potential took the relaxation's first steps, and DFT finished it. No distortion of lower symmetry was looked for, except any that an order of spins or orbitals brings, so the crystal may be unstable against one.", "The values with spin–orbit coupling rest on a further run, with no atom moved. All the others leave it out. In our tests on six compounds, our DFT code and VASP differed by 0.01 eV per atom on average in the coupling's effect on the formation energy.", "The hull is built from a list of measured and predicted phases of these elements, in the same method. Most of those were relaxed by a learned potential and then loosely by DFT, which in a few left the potential's cell as it was.", "In our tests the cohesive energies of 22 transition metals missed by 0.4 eV per atom on average, and a compound carries its elements' errors in proportion.", "The states at the Fermi level are averaged over about 0.1 eV.", "A label such as Zn1 counts that element's sites, in the structure's order.", "The formation energy is relative to bcc Ba, fcc Au and hcp Zn.", "Our list of phases has no other structure of this formula, so none was compared."], "values": {"formation_energy_eV_per_atom": -0.436, "energy_above_hull_meV_per_atom": 53, "cohesive_energy_eV_per_atom": 2.54, "band_gap_eV": 0.0, "states_at_fermi_level_per_eV_per_atom": 0.49, "unenhanced_sommerfeld_coefficient_mJ_per_K2_per_mol_of_atoms": 1.16, "density_g_per_cm3": 7.63, "volume_Å3_per_atom": 25.29, "magnetic_order": "none", "formation_energy_with_spin_orbit_eV_per_atom": -0.448, "band_gap_with_spin_orbit_eV": 0.0, "states_at_fermi_level_with_spin_orbit_per_eV_per_atom": 0.48, "dimensions_of_bonding": 3, "is_polar": true, "nearest_neighbours_Å": {"Au–Zn": 2.62, "Zn–Zn": 2.65, "Ba–Zn": 3.3}, "neighbours": {"Ba": "10 Zn at 3.30 to 3.98 Å and 4 Au (1 at 3.36 and 3 at 3.55 Å)", "Au": "6 Zn (3 at 2.62 and 3 at 2.74 Å) and 4 Ba (1 at 3.36 and 3 at 3.55 Å)", "Zn1": "3 Au at 2.62 Å, 3 Zn at 2.65 Å and 6 Ba (3 at 3.79 and 3 at 3.98 Å)", "Zn2": "3 Zn at 2.65 Å, 3 Au at 2.74 Å and 4 Ba (1 at 3.30 and 3 at 3.59 Å)"}, "lowest_mixture_of_other_formulas": [{"formula": "Ba3Au4Zn2", "space_group": "C2/m", "share_of_atoms": 0.562, "formation_energy_eV_per_atom": -0.676, "structure_is_from": "Alexandria"}, {"formula": "BaZn5", "space_group": "Cmcm", "share_of_atoms": 0.328, "formation_energy_eV_per_atom": -0.26, "structure_is_from": "the Materials Project"}, {"formula": "BaZn13", "space_group": "Fm-3c", "share_of_atoms": 0.109, "formation_energy_eV_per_atom": -0.216, "structure_is_from": "the Materials Project"}], "energy_above_that_mixture_meV_per_atom": 53}, "structure": {"cell": {"a": 4.497, "c": 17.327}, "sites": [["Ba", "3a", 0, 0, 0], ["Au", "3a", 0, 0, 0.1938], ["Zn", "3a", 0, 0, 0.5071], ["Zn", "3a", 0, 0, 0.8098]], "relaxed_in": "r²SCAN", "before_relaxation": {"source": "a calculated one from the Alexandria database", "space_group": "R3m", "cell": {"a": 4.564, "c": 17.377}, "sites": [["Ba", "3a", 0, 0, 0], ["Au", "3a", 0, 0, 0.1953], ["Zn", "3a", 0, 0, 0.5093], ["Zn", "3a", 0, 0, 0.8071]]}}, "notes_on_the_results": {"notes": ["No lower state came from starting with parallel spins."]}, "run_times": {"relaxation_and_ground_state": ["The learned potential PET-MAD, first guess at the structure, which DFT may not use (4 atoms): 11 s on 4 vCPUs (AMD EPYC).", "Our DFT code, r²SCAN single point, 4 runs (4 atoms): from 8 s (320 k-points, light settings) to 16 s (320 k-points, spin-polarised, light settings) on 4 vCPUs (Intel Xeon), summing to 47 s.", "Our DFT code, r²SCAN relaxation (4 atoms, 448 k-points, 5 steps): 21 s on 4 vCPUs (Intel Xeon).", "Our DFT code, r²SCAN relaxation (4 atoms, 2,560 k-points, 5 steps): 16 s on 16 vCPUs (AMD EPYC).", "Our DFT code, r²SCAN single point with band energies (4 atoms, 500 k-points, bands at 278 k-points): 19 s on 4 vCPUs (Intel Xeon).", "Our DFT code, r²SCAN single point with density of states (4 atoms, 1,600 k-points): 24 s on 4 vCPUs (Intel Xeon).", "Our DFT code, r²SCAN+SOC single point with density of states (4 atoms, 1,600 k-points): 15 s on 16 vCPUs (AMD EPYC).", "Together these used 16 vCPU-minutes."]}}